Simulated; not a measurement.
{"material": "amorphous SiO₂/largely crystalline HfO₂ with an oxide layer of 50% Bi and 50% Sc, at 3.6×10¹⁴ cations/cm²", "family": "thinner and thicker dipole layers between amorphous silica and largely crystalline hafnia", "design": {"dopant": "Sc", "codopant": "Bi", "share": 50, "cations": 4}, "added_cations_1e14_per_cm2": {"Bi": 1.81, "Sc": 1.81}, "method": "Learned potentials made this structure. NEP89 quenched the two films, and PET-MAD relaxed them, and then, with every mass set to 25 u, melted the middle of the stack at 5000 K, held it at 3200 K for 4.5 ps, cooled it to 1400 K in 9 ps and then to 100 K, and relaxed it. r²SCAN at 500 eV (PAW, Γ point, dipole correction) then relaxed it for up to 12 steps, towards 0.12 eV/Å. Atoms tagged 0 stayed where the potentials put them, and those tagged 2 moved as one body. The undoped stacks' and crystalline oxides' values were calculated beforehand in the DFT code, with the same PAW files. A threshold shift is the vacuum step of a blank, which is the same stack with a layer of HfO₂, less this stack's. The blank's layer has as many cations as this one. What HSE06 adds to the blank is taken from a blank with eight. No cell was tested for whether bonds still join the silica to the hafnia.", "check_against_measurements": "At this dose the method failed its check. With La, Al and Y, mean shifts from the blank were 0.165 V off, where predicting no shift gives 0.166, though the three came out in the measured order. From the stack with no layer, which wasn't the check's zero, they were 0.05 V off. The measured values were interpolated or scaled from other doses, and the other elements and quantities are unchecked at this one. No measured shift was compared for Bi. Measured with Sc alone, in other stacks: −0.05 V for a whole film of its oxide, with fixed charge taken out (Adachi et al., ECS Transactions 11(4), 157, 2007).", "limits": "There is no silicon channel, gate metal or fixed charge, and the layer was put at the interface by hand. The potentials have no explicit long-range electrostatics. PET-MAD's energies favour large dipoles more than r²SCAN's do, so it probably exaggerates differences between layers. The slab's free faces can set its gap. The melt's height is fixed by an assumed volume for each oxide, which the added thickness mostly repeats.", "note": "This is one small glass. Its step scatters from glass to glass by 0.6 to 1.2 V, depending on the layer, so only the mean of many is a prediction. A state's shares are as the DFT code divides it among the atoms, and another division would give other shares.", "zero_of_the_shifts": "The blank only adds HfO₂ to HfO₂, which should shift nothing, yet its vacuum step lies 0.21 ± 0.05 V from that of the stack with no layer, for an unknown cause. So the zero of these shifts is unsure by about that much, and those from the blank were mostly more negative than the measured ones.", "threshold_shift_of_all_cells_V": {"mean": -0.332, "standard_error": 0.062, "cells": 126, "mean_from_the_stack_with_no_layer": -0.119}, "r2SCAN": {"vacuum_step_hafnia_less_silica_eV": -0.84, "slab_gap_eV": 3.017, "highest_filled_state_shares": {"Si": 0.01, "O": 0.92, "Hf": 0.01, "Sc": 0.01, "Bi": 0.04}, "lowest_empty_state_shares": {"Si": 0.02, "O": 0.37, "Hf": 0.02, "Sc": 0.0, "Bi": 0.59}, "threshold_shift_V": -0.42, "largest_force_left_eV_per_angstrom": 0.066, "dopants": {"Bi": {"effective_coordination_number": 2.53, "oxygen_bond_angstrom": 2.091, "share_of_its_oxygens_on_Si": 0.2, "share_of_its_oxygens_on_Hf": 0.6}, "Sc": {"effective_coordination_number": 4.01, "oxygen_bond_angstrom": 2.019, "share_of_its_oxygens_on_Si": 0.67, "share_of_its_oxygens_on_Hf": 0.33}}, "Si_O_Si_bridges": 44, "oxygens_on_one_Si": 8, "O_O_bonds": 0}, "structure_from_the_learned_potentials": {"cell_angstrom": [10.5, 10.5, 28.0], "elements": "Si O Si O O O O O O Si O O O O Si Si O Si O Si O O O O Si O Si Si O O Si O O Si Si Si O O O Si O Si O O O Si Si Si Si O O O O O O O O O O O Si Si O O Si O O Si O O O O O O O Hf Hf O O Hf O O O Hf O O Hf O Hf O O Hf O Hf O O Hf Hf O O Hf O O Hf O O O O Hf Hf Hf O O O O O Hf O Hf O O O O O O O O Hf Hf O O O Hf Hf Hf O O O O O O Hf Hf O O Sc Bi O O O Sc O O Bi", "tags": "0001010000110101000111100111100111110110010100100001100100011101111000111121211111212121212121111122121121212222111221222221121112212212122212221111111111", "positions_angstrom": [[9.522, 5.212, 6.489], [1.116, 10.161, 7.7], [8.882, 2.516, 6.482], [0.585, 7.974, 12.632], [2.77, 6.05, 5.657], [8.07, 2.983, 12.386], [8.828, 3.955, 5.705], [6.67, 3.954, 9.055], [2.35, 8.626, 5.775], [1.227, 9.735, 6.11], [8.996, 6.412, 12.824], [6.884, 5.899, 14.162], [7.623, 1.512, 6.215], [4.614, 8.115, 10.296], [9.323, 7.994, 6.429], [3.172, 4.457, 9.248], [2.025, 3.406, 5.394], [4.542, 7.228, 8.94], [2.175, 1.933, 7.445], [3.372, 0.421, 11.167], [8.22, 1.065, 10.594], [0.641, 1.897, 9.531], [3.219, 1.855, 11.909], [5.944, 7.46, 8.121], [6.15, 8.318, 6.741], [4.97, 0.096, 10.906], [8.489, 5.744, 14.181], [10.415, 8.105, 9.476], [2.788, 0.438, 9.634], [8.635, 5.38, 7.857], [1.447, 2.0, 5.988], [7.094, 9.217, 10.185], [6.026, 2.406, 11.064], [7.308, 9.468, 13.215], [9.507, 3.064, 13.16], [0.356, 3.298, 10.359], [1.71, 0.561, 5.267], [4.187, 3.2, 9.556], [6.025, 8.72, 12.49], [3.375, 7.465, 6.225], [9.518, 6.581, 5.647], [7.354, 1.69, 11.793], [7.717, 8.217, 6.321], [4.064, 5.783, 9.638], [3.365, 7.484, 7.85], [2.111, 4.739, 6.37], [9.598, 7.706, 12.123], [8.258, 4.146, 8.832], [6.875, 0.624, 7.382], [3.033, 4.495, 7.666], [9.944, 7.774, 7.935], [3.967, 1.25, 16.803], [0.192, 3.128, 12.005], [5.924, 9.937, 6.834], [8.842, 2.826, 8.08], [9.866, 9.635, 9.841], [4.935, 7.755, 5.77], [0.576, 4.932, 6.869], [10.242, 9.147, 5.741], [1.44, 7.873, 9.87], [8.359, 10.168, 9.78], [5.716, 2.698, 9.447], [5.98, 1.523, 8.374], [9.484, 7.282, 10.543], [5.684, 9.154, 10.967], [9.437, 4.096, 10.013], [5.306, 3.237, 18.358], [1.67, 0.915, 8.597], [10.326, 1.927, 6.11], [8.086, 10.448, 8.227], [1.769, 4.216, 10.072], [4.809, 2.872, 14.23], [6.666, 10.163, 17.78], [2.958, 6.415, 16.73], [1.478, 4.577, 22.728], [0.389, 9.583, 18.032], [8.483, 6.022, 21.198], [1.522, 0.764, 18.941], [9.045, 8.733, 18.519], [7.066, 8.434, 18.842], [7.06, 0.586, 12.932], [10.091, 10.274, 16.437], [6.726, 2.187, 20.722], [9.829, 2.994, 18.721], [1.472, 2.134, 22.666], [3.194, 6.981, 13.393], [3.227, 3.43, 22.305], [9.923, 2.393, 16.884], [6.728, 3.436, 22.309], [1.433, 3.404, 18.827], [4.981, 9.828, 22.725], [3.078, 2.131, 18.531], [10.225, 7.429, 20.708], [1.688, 4.954, 17.53], [7.894, 3.574, 18.612], [4.916, 6.001, 19.09], [9.319, 6.808, 17.442], [4.621, 9.936, 17.364], [6.731, 10.156, 20.912], [8.484, 9.834, 22.723], [6.743, 1.711, 18.524], [3.231, 4.9, 20.913], [5.905, 4.866, 16.423], [3.37, 7.366, 18.563], [10.228, 10.156, 20.901], [4.826, 0.869, 19.124], [3.226, 2.179, 20.717], [6.929, 1.968, 16.447], [4.981, 0.771, 21.203], [10.231, 8.683, 22.291], [1.479, 0.768, 21.19], [10.22, 2.183, 20.711], [3.11, 3.59, 16.935], [9.588, 1.743, 14.096], [10.19, 4.964, 17.599], [8.479, 2.141, 22.674], [4.981, 6.019, 21.202], [5.006, 8.571, 18.841], [3.232, 8.682, 22.295], [6.741, 7.435, 20.716], [3.235, 7.428, 20.712], [3.233, 10.152, 20.904], [4.975, 4.58, 22.733], [0.551, 7.735, 17.286], [6.999, 7.208, 17.27], [1.481, 7.386, 22.661], [1.836, 6.116, 19.106], [6.489, 5.052, 18.286], [8.871, 1.208, 15.845], [8.491, 7.391, 22.673], [6.73, 4.907, 20.919], [8.643, 1.156, 19.069], [8.479, 0.775, 21.196], [1.48, 6.014, 21.194], [5.028, 3.102, 16.186], [4.974, 2.137, 22.679], [8.177, 6.177, 19.09], [4.986, 7.387, 22.671], [8.48, 4.585, 22.73], [10.23, 4.901, 20.909], [4.655, 8.536, 15.837], [6.736, 8.684, 22.301], [10.226, 3.431, 22.301], [1.482, 9.828, 22.716], [2.694, 9.151, 17.818], [6.386, 7.399, 15.347], [2.632, 7.924, 15.103], [8.94, 6.56, 15.519], [8.677, 9.033, 12.469], [2.769, 9.754, 12.051], [2.295, 7.903, 11.728], [9.308, 4.313, 14.18], [7.298, 9.129, 14.769], [4.26, 3.524, 12.428]]}, "structure_after_r2SCAN": {"cell_angstrom": [10.5, 10.5, 28.0], "elements": "Si O Si O O O O O O Si O O O O Si Si O Si O Si O O O O Si O Si Si O O Si O O Si Si Si O O O Si O Si O O O Si Si Si Si O O O O O O O O O O O Si Si O O Si O O Si O O O O O O O Hf Hf O O Hf O O O Hf O O Hf O Hf O O Hf O Hf O O Hf Hf O O Hf O O Hf O O O O Hf Hf Hf O O O O O Hf O Hf O O O O O O O O Hf Hf O O O Hf Hf Hf O O O O O O Hf Hf O O Sc Bi O O O Sc O O Bi", "tags": "0001010000110101000111100111100111110110010100100001100100011101111000111121211111212121212121111122121121212222111221222221121112212212122212221111111111", "positions_angstrom": [[9.522, 5.212, 6.489], [1.116, 10.161, 7.7], [8.882, 2.516, 6.482], [0.606, 7.71, 12.583], [2.77, 6.05, 5.657], [8.078, 2.903, 12.402], [8.828, 3.955, 5.705], [6.67, 3.954, 9.055], [2.35, 8.626, 5.775], [1.227, 9.735, 6.11], [9.046, 6.102, 12.67], [6.972, 5.736, 14.109], [7.623, 1.512, 6.215], [4.641, 8.089, 10.305], [9.323, 7.994, 6.429], [3.161, 4.45, 9.25], [2.025, 3.406, 5.394], [4.542, 7.228, 8.94], [2.175, 1.933, 7.445], [3.316, 0.323, 11.179], [8.273, 1.07, 10.547], [0.632, 1.877, 9.507], [3.125, 1.763, 11.898], [5.944, 7.46, 8.121], [6.15, 8.318, 6.741], [4.933, 0.042, 10.978], [8.576, 5.504, 14.08], [10.416, 8.064, 9.466], [2.778, 0.392, 9.626], [8.635, 5.38, 7.857], [1.447, 2.0, 5.988], [7.091, 9.237, 10.218], [6.031, 2.361, 11.04], [7.402, 9.385, 13.14], [9.537, 2.85, 13.144], [0.349, 3.264, 10.351], [1.71, 0.561, 5.267], [4.187, 3.2, 9.561], [6.068, 8.639, 12.522], [3.375, 7.465, 6.225], [9.518, 6.581, 5.647], [7.37, 1.646, 11.74], [7.717, 8.217, 6.321], [4.042, 5.787, 9.633], [3.365, 7.484, 7.85], [2.111, 4.739, 6.37], [9.624, 7.461, 12.06], [8.258, 4.146, 8.832], [6.875, 0.624, 7.382], [3.033, 4.495, 7.666], [9.944, 7.774, 7.935], [4.102, 0.68, 16.655], [0.197, 3.012, 11.978], [5.924, 9.937, 6.834], [8.842, 2.826, 8.08], [9.859, 9.577, 9.862], [4.935, 7.755, 5.77], [0.576, 4.932, 6.869], [10.242, 9.147, 5.741], [1.445, 7.816, 9.829], [8.371, 10.15, 9.77], [5.715, 2.7, 9.442], [5.98, 1.523, 8.374], [9.493, 7.166, 10.462], [5.687, 9.125, 11.012], [9.436, 4.076, 10.015], [5.488, 2.622, 18.227], [1.67, 0.915, 8.597], [10.326, 1.927, 6.11], [8.086, 10.448, 8.227], [1.757, 4.193, 10.064], [4.946, 2.523, 14.076], [6.841, 9.537, 17.603], [3.163, 5.856, 16.528], [1.667, 3.931, 22.553], [0.533, 9.018, 17.839], [8.672, 5.376, 21.023], [1.689, 0.166, 18.758], [9.225, 8.13, 18.365], [7.226, 7.865, 18.717], [7.121, 0.469, 12.806], [10.254, 9.673, 16.223], [6.915, 1.541, 20.547], [10.013, 2.325, 18.52], [1.66, 1.488, 22.49], [3.243, 6.593, 13.172], [3.416, 2.784, 22.13], [9.956, 1.717, 16.71], [6.917, 2.79, 22.134], [1.576, 2.805, 18.585], [5.17, 9.182, 22.55], [3.264, 1.587, 18.36], [10.414, 6.783, 20.532], [1.853, 4.38, 17.319], [8.088, 2.918, 18.473], [5.106, 5.383, 18.909], [9.499, 6.25, 17.298], [4.751, 9.386, 17.274], [6.92, 9.51, 20.736], [8.673, 9.188, 22.548], [6.943, 1.093, 18.368], [3.42, 4.254, 20.738], [6.282, 4.154, 16.273], [3.577, 6.74, 18.411], [10.416, 9.51, 20.726], [5.013, 0.254, 18.952], [3.415, 1.533, 20.542], [7.062, 1.334, 16.286], [5.17, 0.125, 21.028], [10.42, 8.037, 22.116], [1.668, 0.122, 21.015], [10.409, 1.537, 20.536], [3.346, 3.067, 16.801], [9.606, 1.447, 13.949], [10.362, 4.397, 17.297], [8.668, 1.495, 22.499], [5.17, 5.373, 21.026], [5.176, 7.975, 18.718], [3.421, 8.036, 22.12], [6.93, 6.789, 20.541], [3.423, 6.782, 20.537], [3.422, 9.506, 20.729], [5.164, 3.934, 22.558], [0.745, 7.15, 17.14], [7.158, 6.641, 17.157], [1.669, 6.74, 22.485], [2.03, 5.484, 18.918], [6.706, 4.415, 18.142], [8.932, 0.536, 15.586], [8.68, 6.745, 22.498], [6.919, 4.261, 20.744], [8.825, 0.484, 18.912], [8.668, 0.129, 21.021], [1.669, 5.368, 21.019], [5.246, 2.506, 16.039], [5.163, 1.491, 22.503], [8.4, 5.524, 18.914], [5.175, 6.741, 22.496], [8.669, 3.939, 22.554], [10.419, 4.255, 20.734], [4.896, 8.074, 15.662], [6.925, 8.038, 22.126], [10.415, 2.785, 22.126], [1.671, 9.182, 22.54], [2.888, 8.538, 17.659], [6.765, 7.276, 15.297], [2.848, 7.428, 15.005], [9.044, 6.429, 15.345], [8.71, 8.784, 12.427], [2.74, 9.606, 12.016], [2.309, 7.736, 11.663], [9.392, 4.084, 14.191], [7.566, 9.207, 14.726], [4.23, 3.391, 12.44]]}, "run_times": ["melt and quench of 2 cells with the learned potential PET-MAD, 64 runs (154 atoms): 2,175 to 4,203 s each on 4 vCPUs (AMD EPYC, Intel Xeon).", "r²SCAN relaxation, 128 runs (154 atoms): 75 to 1,168 s each on 16 vCPUs (AMD EPYC, Intel Xeon).", "HSE06 single point, 4 runs (154 atoms): 345 to 671 s each on 16 vCPUs (AMD EPYC, Intel Xeon)."]}